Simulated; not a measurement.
{"formula": "LaBi2O4Br", "space_group": "P4/mmm", "property": "effective masses", "method": {"name": "r²SCAN without spin–orbit coupling or phonons, as the bare bands' conductivity masses, averaged over each edge's carriers at 300 K", "program": "The DFT code and BoltzTraP2 26.3.1", "known_error": "Without spin–orbit coupling, masses in compounds of Tl, Pb, Bi, Po or At can be far off, and in our tests on two lead chalcogenides were about four times the measured ones or more."}, "notes": ["A carrier's mass is the harmonic mean over directions.", "The distance to the next band is the least at one k-point, among the states within 0.1 eV of the edge.", "Spin–orbit coupling on its heavy atoms can change the masses markedly.", "The remaining notes are on the crystal's structure and ground state.", "The gap in r²SCAN is typically 20 to 30% too narrow, by our tests.", "With spin–orbit coupling a gap in r²SCAN is usually too narrow, so it needn't be nearer the real one than the gap without."], "values": {"electron_mass_mₑ": 0.29, "electron_masses_by_direction_mₑ": {"in the ab plane": 0.23, "along c": 0.62}, "electron_density_of_states_mass_mₑ": 0.31, "effective_density_of_conduction_states_at_300_K_per_cm3": 4.3e+18, "conduction_bottom_at": "Γ", "distance_to_the_next_conduction_band_eV": 1.96, "hole_mass_mₑ": 1.1, "hole_masses_by_direction_mₑ": {"in the ab plane": 1.0, "along c": 1.2}, "hole_density_of_states_mass_mₑ": 1.9, "effective_density_of_valence_states_at_300_K_per_cm3": 6.5e+19, "valence_top_at": "R", "distance_to_the_next_valence_band_eV": 0.52}, "structure": {"cell": {"a": 3.974, "c": 9.403}, "sites": [["La", "1a", 0, 0, 0], ["Bi", "2h", 0.5, 0.5, 0.274], ["O", "4i", 0, 0.5, 0.1612], ["Br", "1b", 0, 0, 0.5]], "relaxed_in": "r²SCAN", "starting_structure": "a calculated one, made by putting other elements into a structure from the Materials Project or the Crystallography Open Database and relaxing it with the learned potential PET-OMat"}, "ground_state": {"method": "r²SCAN", "program": "dft", "energy_above_hull_meV_per_atom": 0, "magnetic_order": "none"}, "run_times": {"this_property": ["r²SCAN single point with band energies, 3 runs (8 atoms, 64 k-points): from 6 s (bands at 50 k-points) to 12 s (bands at 196 k-points) on 4 vCPUs (AMD EPYC), summing to 25 s.", "r²SCAN single point with band energies, 3 runs (8 atoms, 64 k-points): from 4 s to 8 s (both of those: bands at 320 k-points) on 16 vCPUs (AMD EPYC), summing to 20 s.", "BoltzTraP2, band interpolation and Boltzmann transport (8 atoms, 3 bands, 520 irreducible k-points): 17 s on 4 vCPUs (Intel Xeon).", "Together these used 8.1 vCPU-minutes."]}}